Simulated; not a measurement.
{"film": "amorphous In–Zn oxide (In:Zn = 1:2)", "defect": "one N in place of an O", "series": "N atoms in place of O in amorphous In–Zn oxide (In:Zn = 1:2), from site to site", "method": "Plane-wave PAW DFT in our DFT code, at the one k-point (¼, ¼, ¼) and at the film's own fixed lattice. r²SCAN found the structures, with the middle of a smooth cutoff at 330 eV in the searches and then at 540 eV. HSE06, DD-PBE0 and HISS are single points at those structures, at 510 eV. DD-PBE0 has 1/ε∞ = 0.249 of exact exchange, by the film's calculated ε∞, and HISS is a double range-separated hybrid. An even number of electrons was relaxed without spin, and then tested for a lower magnetic state in r²SCAN, but not in the hybrids. \"HSE06, relaxed\" is no single point, but has each structure converged again in HSE06. At each charge DFT relaxed starting structures about the site. Where a first round of those gave a form of the wanted sort, with an even number of electrons, a learned potential proposed more. The lowest form of that sort was taken, which needn't be the lowest in the cell. Where hops were searched, it then settled, step by step, into any lower minimum that it reaches with its charge kept, either over less than 0.2 eV or, if that minimum is no hop away, by a way no higher than its lowest hop. The film wasn't annealed about it. At −1 it's the ion N³⁻ at the chosen O's site, or within 2.5 Å of it. At 0 that N has one hole, and at +1 it's bonded to a neighbouring O, wherever the two then lie. A lone N with two holes, or one that is bonded to several O, wasn't searched. A single hole counts as trapped if two atoms have at least 0.45 of its spin in r²SCAN, by Hirshfeld's moments. r²SCAN tends to spread a hole, and to distort the film too little about it. It may find none where a hybrid would, and the hybrids' single points may bind one too weakly. That, or a missed form, would make the correlation energy U too low. A formation energy has the Fermi level at the same method's conduction edge, counts N from ½N₂ and O from ½O₂ at rest, and has Kumagai and Oba's correction for a charge's images. A level (q/q′) is the Fermi level at which those charges' lowest forms tie. Unless they say otherwise, levels are counted from the same method's conduction edge in the perfect cell, with its atoms at rest, so a positive one is in the band. The valence edge is that cell's highest filled level, and a level under it means that the holes would rather be in the band. Two charges' forms may lie at different places, and what is calculated from both then includes the energy of that move. The edges are from a 2×2×2 mesh through Γ. Electrons that spread over more than a quarter of the atoms are the band's, and give no value. Atoms' charges and spins, lengths and harmonic wavenumbers are r²SCAN's, the last with all but the defect's own atoms held. A free energy adds the ideal gases, those atoms' modes and an O₂'s spin states, less the chosen O's three modes for each O of the film that those atoms include or replace, and no other change in the film's vibrations or edges. To see whether the glass itself had relaxed, each of r²SCAN's forms was undone and relaxed, which can miss a gain. A form one hop away wasn't, and may include one. It's the end of a hop that was recorded, and others may end lower. In, Ga and Zn count as bonded to O, F or N within 2.65, 2.35 and 2.5 Å, and to Cl within 0.35 more. Two anions are bonded within 2.1 Å, or 2.3 with Cl. A metal's count of O leaves out an added O₂. Its bond to O is broken or made if it passes that length by 0.15 Å on both sides. Coordinates are in Å from the middle of the defect's anions, or from the O that has most of a lone hole, as are a form's distances to the chosen site and to other forms. The film's change leaves out any atom that is added or taken out, with its bonds.", "film's_making": "The film is modelled by 7 cubic, periodic and stoichiometric cells of 156 atoms, with no surface and no hydrogen of their own. A learned potential cooled each from a melt, at 10 K/ps from 1,900 to 700 K, at no pressure. 1 more of this film's cells was dropped for beginning to crystallise. r²SCAN relaxed the cells to zero pressure, though a cube keeps a shear stress of about 1 GPa, and aged them: it put a vacancy (neutral, and +2) or a proton at each O, or a hydride beside each metal atom, relaxed, undid that and relaxed again, and kept any form that was over 0.04 eV lower with no O–O or metal–metal bond. A wider search can still find lower ones. A sputtered or ALD film isn't made so, and its structure may differ.", "known_errors": "At 30 sites of ten such defects in three compositions, r²SCAN's search was repeated with up to twice the starts and other random shakes. Of their 55 forms, 51 kept their energy within 0.05 eV. The other four differed by 0.3 to 0.5 eV (20 to 35% of r²SCAN's mean gap), two each way, so a search can miss a lower form. In cells four times as large, relaxed again in r²SCAN at the lower cutoff and with no new search, 55 formation energies moved by 0.13 eV, and 39 levels by 0.12 (root mean squares; both about 9% of that gap). Those of charged added O, of two holes and of two trapped electrons moved by up to 0.5. At the same structures, 16 r²SCAN levels differed in VASP by 0.04 eV, and 47 formation energies by 0.08 (root mean squares; 3 and 6% of that gap). From each method's conduction edge, 27 two-electron levels of added O, and of N, F or Cl in an O's place, lay on average 0.60 eV higher in r²SCAN than in the RPA with G₀W₀'s edge, and 0.42 higher in HSE06 (20 and 14% of G₀W₀'s gap). DD-PBE0's and HISS's differed from the RPA's by 2 and 4% of it (root mean squares).", "lab_check": "No energy or level of this defect in an amorphous film was compared with a measurement, so those and their trends with composition are unchecked. In crystals, the enthalpies of making Zn₃N₂, GaN and InN from their metals' oxides and N₂, with O₂ given off, were compared with measured ones, at 298 K and with r²SCAN's harmonic modes. HSE06's were 8% too low (0.39 eV for each N; a root mean square), which misses our bar of 0.2 eV, DD-PBE0's 8%, r²SCAN's 6% and HISS's 3%. HSE06's changes between metals were off by 22% of the measured changes, within our bar of 50%. In crystalline ZnO, the (0/−1) level's depth under the conduction edge was compared with a measured optical threshold. HSE06's was 45% too shallow (0.95 eV), which misses our bar of 0.3 eV, r²SCAN's 72%, DD-PBE0's 30% and HISS's 27%, though a threshold can overstate a level's depth. There HSE06 puts most of the neutral form's hole on N, as is observed. The level's change between oxides is unchecked. HSE06's gap of amorphous InGaZnO₄ is 21% under measured ones, and DD-PBE0's and HISS's are 8 to 9% over.", "cell": {"atoms": "In24 Zn48 O84", "side_Å": 12.48, "film's_density_g/cm³": 6.17}, "site": "cell 4, site 102 (Zn5), an O that was chosen at random, apart from its cell's others", "that_O_in_the_perfect_film": {"its_metals_(and_how_many_O_each_has)": "Zn at 1.93 Å (3 O), Zn at 2.07 Å (4 O), Zn at 2.07 Å (4 O), Zn at 2.15 Å (4 O), Zn at 2.16 Å (4 O)", "Bader_charge_e": -1.29, "electron's_potential_energy_over_the_mean_at_O_eV": -0.53, "atoms_within_3.5_Å_of_it_xyz": "O 0.00 0.00 0.00; Zn 0.42 -1.87 0.21; Zn 1.96 0.42 0.52; Zn -1.93 -0.32 -0.68; Zn 0.00 1.75 -1.25; Zn -0.53 -0.04 2.09; O 1.42 -0.39 2.27; O 1.41 1.07 -2.34; O -1.33 -0.65 -2.56; O -2.74 1.18 0.20; O 0.27 3.12 0.17; O -1.26 -1.83 2.22; O 2.24 -2.47 0.10; O -1.16 1.68 2.66; In 0.68 -0.85 -3.22; O -2.60 -2.16 -0.48"}, "cell's_gap_eV": {"r²SCAN": 0.91, "HSE06": 2.02, "DD-PBE0": 2.7, "HISS": 2.91, "HSE06, relaxed": 2.09}, "calculated_static_permittivity_in_the_correction": 14.1, "charges": [{"charge": "+1", "starting_structures": "33", "it_is": "N bonded to an O", "bonds": ["O–N at 1.576 Å"], "its_anions": [{"atom": "O", "its_metals_(and_how_many_O_each_has)": "Zn at 1.94 Å (4 O), Zn at 2.29 Å (4 O), In at 2.31 Å (6 O)", "Bader_charge_e": -0.9}, {"atom": "N", "Bader_charge_e": -0.97}], "from_the_chosen_site_Å": 0.64, "film's_change": {"furthest_move": "O by 2.26 Å", "move_over_0.5_Å": "1 O and 3 Zn", "bonds_broken": "1 In–O and 3 Zn–O", "bonds_made": "1 In–O and 3 Zn–O"}, "atoms_within_3.5_Å_xyz": "O 0.35 -0.64 -0.30; N -0.35 0.64 0.30; Zn 1.63 0.86 0.87; Zn -0.81 -1.71 0.83; Zn -2.22 0.28 -0.43; Zn -0.27 2.26 -0.89; Zn -0.71 0.49 2.36; In 0.38 -0.43 -2.60; O 1.14 1.60 -2.02; O -1.71 -0.21 -2.28; O 1.21 0.07 2.65; O -2.74 -1.67 -0.10; O -1.48 -1.30 2.61; O 3.38 0.53 -0.06", "its_own_atoms'_wavenumbers_cm⁻¹": [719, 569, 467, 429, 273, 236], "highest_filled_Kohn–Sham_level,_where_it's_over_the_valence_edge_and_lies_at_the_defect,_from_the_conduction_edge_eV": {"r²SCAN": -0.46, "HSE06": -1.48, "DD-PBE0": -2.16, "HISS": -2.33, "HSE06, relaxed": -1.42}, "formation_energy_eV": {"r²SCAN": 4.9, "HSE06": 5.0, "DD-PBE0": 5.32, "HISS": 5.62, "HSE06, relaxed": 5.04}, "of_which_the_images'_correction_in_r²SCAN_eV": 0.08, "to_add_for_a_free_energy_eV": {"against": "1 bar of N₂ and 0.2 bar of O₂"}}, {"charge": "0", "starting_structures": "9, of which 1 shared their charge with a band, or had no bond to hold it", "its_anions": [{"atom": "N", "Bader_charge_e": -1.29, "spin": 0.5}], "atoms_with_at_least_0.1_of_the_hole's_spin": [{"atom": "N", "Bader_charge_e": -1.29, "spin": 0.5, "is_the_defect's_own_atom": true}, {"atom": "O", "its_metals_(and_how_many_O_each_has)": "Zn at 1.98 Å (3 O), Zn at 2.04 Å (3 O), Zn at 2.06 Å (4 O), In at 2.19 Å (6 O)", "Bader_charge_e": -1.23, "spin": 0.14, "from_the_first_Å": 2.68, "is_the_defect's_own_atom": false}], "from_the_chosen_site_Å": 0.09, "film's_change": {"furthest_move": "Zn by 0.19 Å"}, "atoms_within_3.5_Å_xyz": "N 0.00 0.00 0.00; Zn 0.42 -1.87 0.07; Zn 1.87 0.44 0.54; Zn -1.95 -0.33 -0.57; Zn -0.07 1.75 -1.18; Zn -0.64 -0.07 2.10; O 1.30 -0.38 2.32; O 1.31 1.09 -2.34; O -1.42 -0.64 -2.50; O -2.85 1.19 0.23; O 0.18 3.16 0.21; O -1.39 -1.83 2.30; O 2.21 -2.52 0.15; In 0.59 -0.85 -3.19; O -1.25 1.66 2.68; O -2.70 -2.14 -0.43", "formation_energy_eV": {"r²SCAN": 4.25, "HSE06": 4.5, "DD-PBE0": 4.52, "HISS": 4.71, "HSE06, relaxed": 4.45}}, {"charge": "−1", "starting_structures": "20", "it_is": "a nitride ion", "its_anions": [{"atom": "N", "Bader_charge_e": -1.53}], "from_the_chosen_site_Å": 0.05, "film's_change": {"furthest_move": "Zn by 0.26 Å"}, "its_own_atoms'_wavenumbers_cm⁻¹": [624, 562, 439], "highest_filled_Kohn–Sham_level,_where_it's_over_the_valence_edge_and_lies_at_the_defect,_from_the_conduction_edge_eV": {"r²SCAN": -0.36, "HSE06": -1.31, "DD-PBE0": -1.98, "HISS": -2.08, "HSE06, relaxed": -1.37}, "formation_energy_eV": {"r²SCAN": 3.86, "HSE06": 3.63, "DD-PBE0": 3.34, "HISS": 3.39, "HSE06, relaxed": 3.61}, "of_which_the_images'_correction_in_r²SCAN_eV": 0.11, "to_add_for_a_free_energy_eV": {"against": "1 bar of N₂ and 0.2 bar of O₂", "100 °C": -0.04}}], "between_the_charges'_forms_in_r²SCAN_Å": {"+1 and 0": 0.6, "+1 and −1": 0.6, "0 and −1": 0.1}, "levels_from_the_conduction_edge_eV": {"(+1/−1)": {"r²SCAN": -0.52, "HSE06": -0.69, "DD-PBE0": -0.99, "HISS": -1.12, "HSE06, relaxed": -0.71}, "(+1/0)": {"r²SCAN": -0.65, "HSE06": -0.5, "DD-PBE0": -0.81, "HISS": -0.91, "HSE06, relaxed": -0.59}, "(0/−1)": {"r²SCAN": -0.39, "HSE06": -0.87, "DD-PBE0": -1.17, "HISS": -1.32, "HSE06, relaxed": -0.84}}, "those_levels_over_the_valence_edge_eV": {"(+1/−1)": {"r²SCAN": 0.39, "HSE06": 1.33, "DD-PBE0": 1.7, "HISS": 1.79, "HSE06, relaxed": 1.38}, "(+1/0)": {"r²SCAN": 0.26, "HSE06": 1.51, "DD-PBE0": 1.89, "HISS": 2.0, "HSE06, relaxed": 1.51}, "(0/−1)": {"r²SCAN": 0.52, "HSE06": 1.15, "DD-PBE0": 1.52, "HISS": 1.58, "HSE06, relaxed": 1.25}}, "correlation_energy_U,_the_second_electron's_level_less_the_first's_eV": {"r²SCAN": 0.27, "HSE06": -0.37, "DD-PBE0": -0.36, "HISS": -0.42, "HSE06, relaxed": -0.25}, "stablest_of_these_charges_at_the_conduction_edge,_before_any_hop": {"r²SCAN": "−1", "HSE06": "−1", "DD-PBE0": "−1", "HISS": "−1", "HSE06, relaxed": "−1"}, "those_methods_agree_on_it": true, "formation_energy_of_this_site's_bare_vacancy,_before_any_settling_elsewhere,_by_charge_eV": {"0": {"r²SCAN": 3.45, "HSE06": 3.29, "DD-PBE0": 3.31, "HISS": 3.73, "HSE06, relaxed": 3.3}}, "energy_of_filling_it_from_½N₂,_with_electrons_at_the_conduction_edge_eV": {"from charge 0 to −1": {"r²SCAN": 0.41, "HSE06": 0.34, "DD-PBE0": 0.03, "HISS": -0.35, "HSE06, relaxed": 0.31}}, "note_on_the_runs": "A run of rough relaxations has up to four, with the time of all and the steps of the longest.", "run_times": ["rough r²SCAN relaxations of a search, in our DFT code, 33 runs (156 atoms): 128 to 1,422 s each on 4 vCPUs (AMD EPYC, Intel Xeon).", "relaxations with a learned potential, and not DFT, 2 runs (156 atoms): 6 s each on one shared H100.", "r²SCAN relaxation and single point, in our DFT code, 3 runs (156 atoms): 147 to 245 s each on 8 vCPUs (AMD EPYC, Intel Xeon).", "single points in HSE06, DD-PBE0, HISS, with the search for lower states, in our DFT code, 3 runs (156 atoms): 62 to 95 s each on one H100.", "HSE06 relaxation and single point, in our DFT code, 3 runs (156 atoms): 22 to 47 s each on one H100.", "r²SCAN force constants by finite differences, in our DFT code, 3 runs (156 atoms): 144 to 781 s each on 8 vCPUs (AMD EPYC, Intel Xeon).", "the molecule N₂ in each method, with its modes, in our DFT code (2 atoms): 270 s on 8 vCPUs (AMD EPYC).", "the molecule O₂ in each method, in our DFT code (2 atoms): 65 s on one H200.", "rough r²SCAN relaxations of a search, in our DFT code (156 atoms): 7 s on one H200.", "r²SCAN relaxation and single point, in our DFT code (156 atoms): 18 s on one H200.", "single points in HSE06, DD-PBE0, HISS, with the search for lower states, in our DFT code (156 atoms): 35 s on one H200.", "HSE06 relaxation and single point, in our DFT code (156 atoms): 27 s on one H200.", "single points in r²SCAN, HSE06, DD-PBE0, HISS, with the search for lower states, in our DFT code (156 atoms): 111 s on one H200.", "single points in HSE06, with the search for lower states, in our DFT code (156 atoms): 34 s on one H200."]}